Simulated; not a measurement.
{"formula": "Lu3CuO6", "space_group": "P-1", "property": "electronic permittivity and Born charges", "method": {"name": "HSE06 perturbation theory, with the ions held, on the structure from r²SCAN", "program": "dft", "known_error": "In our tests of HSE06 on 19 crystals without moments, the electronic permittivity was typically 2% from the measured one, and at worst 35% too low."}, "notes": ["The indices and the reflectance, at normal incidence, hold well below the gap and above the vibrations, and the polarisability is by Clausius and Mossotti's relation. A single permittivity is a mean over directions, and the single index and the reflectance follow from the mean electronic permittivity. The principal indices are listed lowest first, and the birefringence is their spread.", "Tensors have x along a and y in the plane of a and b, and a Born tensor is that of the atom at its site's listed position, with a row for each direction of the field. An element's sites are numbered in the structure's order.", "The structure's stability wasn't tested in HSE06.", "The remaining notes are on the crystal's structure and ground state.", "In our tests on oxides and fluorides of Cu or Ag that is beyond divalent, the gap in r²SCAN was typically 45 to 65% narrower than HSE06's, which may itself be too wide."], "caution": "Some of these results are doubtful; see the notes after them.", "structure": {"cell": {"a": 3.459, "b": 5.314, "c": 6.786, "alpha": 90.28, "beta": 102.15, "gamma": 91.86}, "sites": [["Lu", "1a", 0, 0, 0], ["Lu", "2i", 0.3912, 0.4658, 0.7314], ["Cu", "1b", 0, 0, 0.5], ["O", "2i", 0.1253, 0.8111, 0.2967], ["O", "2i", 0.155, 0.3019, 0.3939], ["O", "2i", 0.4742, 0.7417, 0.9729]], "relaxed_in": "r²SCAN", "starting_structure": "a calculated one, made by putting other elements into a structure from the Materials Project or the Crystallography Open Database and relaxing it with the learned potential PET-OMat"}, "values": {"electronic_permittivity": 4.72, "refractive_index": 2.17, "principal_refractive_indices": [1.928, 2.231, 2.336], "birefringence": 0.408, "reflectance_below_the_gap": 0.137, "electronic_polarisability_Å3_per_formula_unit": 16.1, "electronic_permittivity_tensor": [[4.1, 0.12, -0.57], [0.12, 5.44, 0.09], [-0.57, 0.09, 4.61]], "born_charges_e": [{"site": "Lu1", "mean": 3.85, "tensor": [[4.17, 0.28, -0.51], [0.02, 3.11, -0.21], [0.01, -0.79, 4.28]]}, {"site": "Lu2", "mean": 3.92, "tensor": [[3.46, -0.1, 0.11], [0.11, 4.59, 0.01], [0.02, 0.41, 3.7]]}, {"site": "Cu", "mean": 1.85, "tensor": [[1.24, 0.08, -0.43], [0.1, 2.68, 0.37], [-0.63, 0.39, 1.63]]}, {"site": "O1", "mean": -2.12, "tensor": [[-1.9, 0.2, 0.23], [0.32, -2.24, -0.5], [0.25, -0.28, -2.21]]}, {"site": "O2", "mean": -2.08, "tensor": [[-1.89, -0.34, -0.12], [-0.61, -2.69, 0.57], [-0.03, 0.3, -1.66]]}, {"site": "O3", "mean": -2.57, "tensor": [[-2.38, 0.06, 0.25], [0.12, -2.56, -0.17], [0.07, -0.23, -2.79]]}]}, "ground_state": {"method": "r²SCAN", "program": "dft", "energy_above_hull_meV_per_atom": 25, "magnetic_order": "none"}, "notes_on_the_results": {"notes": ["Where the gap without exact exchange is narrow or closed, as it is here, HSE06's electronic permittivity can be far off."]}, "run_times": {"this_property": ["HSE06 single point (10 atoms, 72 k-points): 19 s on 16 vCPUs (AMD EPYC).", "HSE06 DFPT permittivity and Born charges with their ground state (10 atoms, 72 k-points): 13 min on 16 vCPUs (AMD EPYC).", "Together these used 3.5 vCPU-hours."]}}